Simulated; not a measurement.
{"formula": "K2TaF7", "space_group": "Pnma", "property": "Bader charges", "method": {"name": "r²SCAN, with Bader's analysis of the density", "program": "our DFT code", "known_error": "In our tests on over 100 crystals, our DFT code's and VASP's mean charges of an element differed by 0.01 e in the median, and by about 0.3 e at most, in perchlorates, where our DFT code's match a calculation with all the electrons."}, "notes": ["A Bader charge is not an oxidation state: in a salt it's usually smaller, and in an alloy it also counts how the atoms share the space.", "Our own script averages the atoms' charges, and gives any maximum of the density on a bond between two like atoms of a non-metal or metalloid to those atoms.", "The values leave out spin–orbit coupling.", "The remaining notes are on the crystal's structure and ground state.", "A real form can lie above another if it is made at high pressure or temperature. DFT can also misrank two forms, as r²SCAN puts rutile above anatase, and hcp Co above bcc.", "The gap of a halide in r²SCAN is typically 25 to 35% too narrow, by our tests."], "values": {"mean_charges_e": {"K": 0.92, "Ta": 3.27, "F": -0.73}, "mean_basin_volumes_Å3": {"K": 19.3, "Ta": 8.6, "F": 15.5}}, "structure": {"cell": {"a": 9.963, "b": 5.748, "c": 11.282}, "sites": [["K", "4c", 0.023, 0.25, 0.1678], ["K", "4c", 0.1208, 0.25, 0.5555], ["Ta", "4c", 0.2541, 0.25, 0.8829], ["F", "4c", 0.3591, 0.25, 0.0319], ["F", "8d", 0.1013, 0.5287, 0.3487], ["F", "8d", 0.1522, 0.0284, 0.9795], ["F", "8d", 0.175, 0.0438, 0.7646]], "relaxed_in": "r²SCAN", "starting_structure": "a calculated one from the Materials Project"}, "ground_state": {"method": "r²SCAN", "program": "our DFT code", "energy_above_hull_meV_per_atom": 11, "magnetic_order": "none"}, "notes_on_the_results": {"notes": ["The basins leave out 4% of the cell, where the density is under 0.001 electrons per bohr³.", "The remaining notes are on the crystal's structure and ground state.", "The crystal lies 11 meV per atom above another structure of this formula, a measured one (COD 1530889) in space group P2_1/c."]}, "run_times": {"this_property": ["Our DFT code, r²SCAN single point with Bader charges (40 atoms, 60 k-points): 24 s on 16 vCPUs (Intel Xeon)."]}}